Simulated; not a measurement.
{"material": "amorphous SiO₂/largely crystalline HfO₂ with an oxide layer of 50% Ta and 50% Tl", "family": "dipole layers between amorphous silica and largely crystalline hafnia", "design": {"dopant": "Tl", "codopant": "Ta", "share": 50}, "added_cations_1e14_per_cm2": {"Ta": 3.63, "Tl": 3.63}, "method": "Learned potentials made this structure. NEP89 quenched the two films, and PET-MAD relaxed them, and then, with every mass set to 25 u, melted the middle of the stack at 5000 K, held it at 3200 K for 4.5 ps, cooled it to 1400 K in 9 ps and then to 100 K, and relaxed it. r²SCAN at 500 eV (PAW, Γ point, dipole correction) then relaxed it for up to 12 steps, towards 0.12 eV/Å. Atoms tagged 0 stayed where the potentials put them, and those tagged 2 moved as one body. The undoped stacks' and crystalline oxides' values were calculated beforehand in the DFT code, with the same PAW files. A threshold shift is the vacuum step of a blank, which is the same stack with a layer of HfO₂, less this stack's.", "check_against_measurements": "This method missed its check: for six elements, differences between mean shifts were 0.32 V off, where 0.25 was allowed and predicting no change gives 0.44. That supports a large change's direction, and not its size. The other quantities are unchecked. No measured shift was compared for Tl.", "limits": "There is no silicon channel, gate metal or fixed charge, and the layer was put at the interface by hand. The potentials have no explicit long-range electrostatics. PET-MAD's energies favour large dipoles more than r²SCAN's do, so it probably exaggerates differences between layers. The slab's free faces can set its gap. The melt's height is fixed by an assumed volume for each oxide, which the added thickness mostly repeats.", "note": "This is one small glass. Its step scatters from glass to glass by 0.6 to 1.2 V, depending on the layer, so only the mean of many is a prediction. A state's shares are as the DFT code divides it among the atoms, and another division would give other shares.", "zero_of_the_shifts": "The blank only adds HfO₂ to HfO₂, which should shift nothing, yet its vacuum step lies 0.26 ± 0.05 V from that of the stack with no layer, for an unknown cause. So the zero of these shifts is unsure by about that much, and those from the blank were mostly more negative than the measured ones.", "threshold_shift_of_all_cells_V": {"mean": -0.627, "standard_error": 0.073, "cells": 128, "mean_from_the_stack_with_no_layer": -0.362}, "r2SCAN": {"vacuum_step_hafnia_less_silica_eV": -0.239, "slab_gap_eV": 3.781, "highest_filled_state_shares": {"Si": 0.03, "O": 0.68, "Hf": 0.0, "Tl": 0.28, "Ta": 0.01}, "lowest_empty_state_shares": {"Si": 0.01, "O": 0.36, "Hf": 0.2, "Tl": 0.02, "Ta": 0.42}, "threshold_shift_V": -0.157, "largest_force_left_eV_per_angstrom": 0.09, "dopants": {"Ta": {"effective_coordination_number": 4.87, "oxygen_bond_angstrom": 1.922, "share_of_its_oxygens_on_Si": 0.17, "share_of_its_oxygens_on_Hf": 0.61}, "Tl": {"effective_coordination_number": 5.68, "oxygen_bond_angstrom": 2.814, "share_of_its_oxygens_on_Si": 0.58, "share_of_its_oxygens_on_Hf": 0.35}}, "Si_O_Si_bridges": 46, "oxygens_on_one_Si": 5, "O_O_bonds": 0}, "structure_from_the_learned_potentials": {"cell_angstrom": [10.5, 10.5, 30.0], "elements": "Si O O Si Si Si Si O O Si Si O Si O O O O O O Si O O Si O O O O Si O Si O Si O O O O O O Si O O O Si O Si O Si Si O Si O Si Si O O Si O O O O O O O Si O Si O O O O O O O O O O Hf O O O O O O Hf Hf O Hf Hf Hf Hf O Hf O O Hf Hf Hf O O O O O O Hf Hf O O O O O O O Hf O O Hf O O O O O Hf O Hf O O O O O O O Hf O Hf O Hf Hf O O O Hf O Hf Hf O Tl O O O O O Ta Tl O O O Tl Tl Ta O Ta Ta O O", "tags": "11100111110010101000110110011010100010101011100001110010100110110111010111121121121111111211121121112122112111212211122121112212122112112111221111111111111111111111", "positions_angstrom": [[9.538, 0.63, 13.779], [4.57, 4.6, 10.266], [4.443, 6.96, 10.938], [3.596, 3.694, 6.405], [5.059, 10.08, 8.225], [7.56, 4.809, 11.803], [1.921, 5.135, 12.588], [9.467, 10.475, 12.27], [1.952, 3.384, 12.429], [2.17, 9.804, 12.121], [6.963, 6.134, 7.993], [6.933, 4.547, 8.283], [9.981, 9.728, 10.903], [4.485, 0.013, 5.015], [6.054, 5.077, 12.336], [4.47, 0.942, 7.529], [1.975, 0.882, 11.935], [0.477, 1.61, 7.672], [4.698, 9.013, 7.077], [1.615, 8.083, 6.864], [3.612, 5.1, 12.726], [10.204, 5.732, 9.156], [4.222, 6.594, 6.358], [10.219, 3.69, 11.039], [7.624, 3.744, 10.595], [10.227, 4.294, 7.014], [6.672, 10.283, 8.392], [4.772, 8.523, 10.884], [4.23, 2.038, 12.812], [5.058, 1.201, 6.012], [8.514, 4.174, 12.951], [3.952, 9.093, 5.614], [10.065, 0.087, 9.539], [4.401, 7.62, 5.077], [2.312, 8.982, 5.655], [0.42, 6.954, 6.792], [0.405, 4.812, 13.419], [8.428, 6.353, 7.29], [4.317, 3.247, 9.449], [5.656, 6.439, 7.1], [0.959, 9.113, 11.266], [4.059, 3.789, 7.953], [2.942, 2.206, 11.888], [3.276, 2.344, 10.277], [7.118, 3.214, 9.161], [4.502, 2.638, 5.561], [7.608, 0.792, 7.493], [0.862, 3.185, 7.489], [8.03, 2.126, 8.364], [7.571, 7.676, 10.629], [10.067, 2.181, 13.5], [0.594, 4.665, 10.036], [9.959, 5.845, 7.531], [2.048, 3.235, 6.389], [8.914, 8.551, 10.575], [10.395, 0.1, 7.926], [6.938, 7.162, 9.236], [1.39, 3.783, 8.916], [3.802, 5.15, 5.757], [4.521, 9.378, 9.538], [3.676, 9.313, 11.764], [8.996, 0.065, 7.064], [7.902, 1.824, 18.102], [4.659, 5.492, 11.58], [0.916, 9.347, 7.665], [10.064, 3.601, 12.673], [5.726, 2.44, 9.408], [6.371, 8.596, 11.284], [6.688, 1.162, 6.177], [1.563, 5.502, 11.008], [2.917, 7.122, 7.273], [8.031, 6.316, 11.404], [0.785, 0.727, 20.382], [1.001, 8.524, 20.512], [8.894, 10.208, 20.128], [6.792, 0.354, 24.985], [7.527, 3.443, 19.338], [5.675, 0.716, 16.266], [8.722, 6.13, 23.345], [0.486, 7.616, 15.494], [10.468, 5.563, 19.757], [9.986, 4.09, 22.604], [5.338, 5.68, 16.852], [6.968, 10.427, 20.292], [1.054, 4.068, 18.593], [1.349, 8.118, 17.84], [4.342, 1.691, 19.121], [5.122, 7.223, 20.415], [0.179, 2.453, 21.624], [5.319, 5.93, 23.855], [9.107, 7.537, 21.104], [5.607, 2.485, 22.191], [3.47, 9.017, 15.939], [3.632, 9.522, 23.813], [10.208, 9.058, 16.697], [10.398, 6.03, 21.986], [7.658, 7.708, 22.639], [3.379, 0.213, 20.654], [8.041, 0.648, 14.465], [0.019, 2.662, 17.67], [6.704, 4.932, 24.829], [6.662, 6.897, 18.934], [0.424, 7.631, 23.109], [5.552, 9.973, 23.795], [2.029, 9.669, 19.348], [6.544, 8.624, 21.033], [7.466, 2.797, 22.895], [3.659, 7.848, 21.54], [6.091, 6.348, 22.047], [2.387, 5.59, 18.181], [2.043, 2.593, 22.73], [1.495, 3.56, 20.453], [2.796, 0.665, 22.557], [6.117, 8.001, 23.965], [8.054, 6.003, 15.402], [8.702, 6.484, 19.372], [6.479, 2.003, 20.391], [6.437, 0.386, 22.178], [4.678, 4.217, 22.832], [4.071, 2.668, 20.858], [3.565, 6.662, 24.357], [2.983, 4.218, 21.692], [0.322, 5.097, 16.742], [6.927, 6.83, 16.894], [8.6, 9.388, 23.256], [9.944, 0.922, 22.7], [5.693, 0.067, 18.786], [8.956, 2.517, 24.934], [2.142, 9.422, 13.687], [1.892, 5.756, 22.322], [4.512, 1.408, 23.381], [9.766, 1.081, 18.738], [8.195, 4.864, 17.856], [8.234, 1.046, 23.816], [8.967, 7.616, 17.618], [10.292, 9.436, 21.846], [8.358, 4.173, 24.03], [8.687, 10.354, 17.074], [3.01, 3.117, 18.233], [5.598, 3.265, 18.445], [2.515, 7.789, 23.113], [1.51, 9.72, 22.861], [4.28, 4.763, 18.217], [8.968, 4.48, 16.073], [6.177, 8.605, 16.589], [4.902, 3.644, 14.531], [3.316, 0.368, 17.946], [4.23, 5.357, 20.143], [10.379, 10.326, 14.918], [4.743, 7.716, 13.7], [7.801, 2.93, 15.728], [1.523, 6.605, 16.746], [5.594, 10.493, 13.453], [4.084, 8.372, 18.755], [7.86, 4.998, 20.461], [0.666, 10.395, 17.9], [9.895, 7.346, 13.285], [2.117, 1.18, 15.493], [3.104, 7.821, 14.309], [1.94, 6.727, 13.206], [4.658, 9.489, 17.309], [7.47, 1.143, 16.274], [9.307, 2.614, 20.121], [2.983, 6.359, 15.647]]}, "structure_after_r2SCAN": {"cell_angstrom": [10.5, 10.5, 30.0], "elements": "Si O O Si Si Si Si O O Si Si O Si O O O O O O Si O O Si O O O O Si O Si O Si O O O O O O Si O O O Si O Si O Si Si O Si O Si Si O O Si O O O O O O O Si O Si O O O O O O O O O O Hf O O O O O O Hf Hf O Hf Hf Hf Hf O Hf O O Hf Hf Hf O O O O O O Hf Hf O O O O O O O Hf O O Hf O O O O O Hf O Hf O O O O O O O Hf O Hf O Hf Hf O O O Hf O Hf Hf O Tl O O O O O Ta Tl O O O Tl Tl Ta O Ta Ta O O", "tags": "11100111110010101000110110011010100010101011100001110010100110110111010111121121121111111211121121112122112111212211122121112212122112112111221111111111111111111111", "positions_angstrom": [[9.506, 0.771, 13.772], [4.62, 4.666, 10.231], [4.445, 7.01, 10.933], [3.596, 3.694, 6.405], [5.059, 10.08, 8.225], [7.587, 4.866, 11.779], [1.95, 5.217, 12.586], [9.425, 10.581, 12.272], [1.964, 3.46, 12.46], [2.154, 9.879, 12.134], [6.963, 6.134, 7.993], [6.933, 4.547, 8.283], [9.953, 9.806, 10.921], [4.485, 0.013, 5.015], [6.081, 5.135, 12.314], [4.47, 0.942, 7.529], [1.993, 0.956, 11.933], [0.477, 1.61, 7.672], [4.698, 9.013, 7.077], [1.615, 8.083, 6.864], [3.638, 5.153, 12.699], [10.226, 5.757, 9.149], [4.222, 6.594, 6.358], [10.243, 3.765, 11.045], [7.644, 3.764, 10.598], [10.227, 4.294, 7.014], [6.672, 10.283, 8.392], [4.76, 8.572, 10.899], [4.241, 2.115, 12.852], [5.058, 1.201, 6.012], [8.54, 4.271, 12.942], [3.952, 9.093, 5.614], [10.063, 0.127, 9.537], [4.401, 7.62, 5.077], [2.312, 8.982, 5.655], [0.42, 6.954, 6.792], [0.433, 4.915, 13.414], [8.428, 6.353, 7.29], [4.336, 3.291, 9.459], [5.656, 6.439, 7.1], [0.928, 9.195, 11.293], [4.059, 3.789, 7.953], [2.956, 2.281, 11.924], [3.291, 2.43, 10.316], [7.13, 3.22, 9.169], [4.502, 2.638, 5.561], [7.608, 0.792, 7.493], [0.862, 3.185, 7.489], [8.03, 2.126, 8.364], [7.566, 7.726, 10.611], [10.1, 2.283, 13.484], [0.628, 4.706, 10.029], [9.959, 5.845, 7.531], [2.048, 3.235, 6.389], [8.89, 8.63, 10.574], [10.395, 0.1, 7.926], [6.938, 7.186, 9.223], [1.39, 3.783, 8.916], [3.802, 5.15, 5.757], [4.501, 9.419, 9.549], [3.65, 9.341, 11.782], [8.996, 0.065, 7.064], [7.861, 2.096, 18.134], [4.684, 5.542, 11.558], [0.916, 9.347, 7.665], [10.09, 3.702, 12.678], [5.732, 2.459, 9.432], [6.363, 8.635, 11.276], [6.688, 1.162, 6.177], [1.604, 5.554, 10.991], [2.917, 7.122, 7.273], [8.056, 6.368, 11.367], [0.768, 1.102, 20.377], [0.963, 8.882, 20.535], [8.868, 10.559, 20.179], [6.772, 0.718, 25.008], [7.498, 3.756, 19.346], [5.665, 0.993, 16.25], [8.701, 6.495, 23.368], [0.444, 7.845, 15.54], [10.402, 5.876, 19.788], [9.966, 4.454, 22.627], [5.305, 5.962, 16.89], [6.941, 10.79, 20.312], [0.999, 4.363, 18.631], [1.332, 8.425, 17.872], [4.291, 2.01, 19.145], [5.111, 7.566, 20.45], [0.155, 2.818, 21.644], [5.299, 6.295, 23.878], [9.069, 7.872, 21.122], [5.58, 2.855, 22.214], [3.501, 9.247, 15.92], [3.612, 9.886, 23.836], [10.187, 9.325, 16.73], [10.381, 6.389, 22.02], [7.638, 8.073, 22.662], [3.349, 0.563, 20.661], [8.02, 0.878, 14.467], [-0.022, 2.961, 17.661], [6.684, 5.296, 24.852], [6.617, 7.227, 18.955], [0.404, 7.996, 23.132], [5.532, 10.337, 23.818], [2.019, 9.981, 19.358], [6.517, 8.99, 21.05], [7.445, 3.161, 22.918], [3.635, 8.206, 21.555], [6.077, 6.708, 22.069], [2.328, 5.89, 18.271], [2.023, 2.958, 22.753], [1.475, 3.928, 20.492], [2.776, 1.03, 22.58], [6.097, 8.365, 23.988], [8.031, 6.261, 15.418], [8.65, 6.805, 19.413], [6.468, 2.35, 20.428], [6.417, 0.75, 22.201], [4.657, 4.582, 22.855], [4.042, 3.009, 20.889], [3.545, 7.026, 24.38], [2.965, 4.584, 21.717], [0.276, 5.395, 16.807], [6.892, 7.098, 16.914], [8.58, 9.752, 23.279], [9.924, 1.286, 22.723], [5.656, 0.4, 18.806], [8.936, 2.882, 24.957], [2.105, 9.514, 13.698], [1.872, 6.121, 22.345], [4.492, 1.772, 23.404], [9.752, 1.389, 18.76], [8.134, 5.182, 17.866], [8.214, 1.41, 23.838], [8.932, 7.911, 17.648], [10.268, 9.798, 21.887], [8.338, 4.537, 24.053], [8.694, 10.649, 17.086], [2.957, 3.429, 18.266], [5.545, 3.584, 18.48], [2.495, 8.153, 23.136], [1.49, 10.085, 22.884], [4.229, 5.08, 18.268], [8.948, 4.757, 16.124], [6.177, 8.895, 16.629], [4.952, 3.814, 14.558], [3.294, 0.682, 17.919], [4.203, 5.702, 20.181], [10.342, 10.473, 14.91], [4.762, 7.785, 13.754], [7.809, 3.189, 15.742], [1.494, 6.89, 16.815], [5.631, 10.599, 13.464], [4.05, 8.713, 18.776], [7.776, 5.313, 20.475], [0.644, 10.691, 17.918], [9.92, 7.442, 13.318], [2.105, 1.378, 15.494], [3.118, 7.95, 14.336], [1.99, 6.799, 13.232], [4.645, 9.796, 17.313], [7.465, 1.412, 16.291], [9.312, 2.985, 20.108], [2.964, 6.582, 15.735]]}, "run_times": ["melt and quench of 2 cells with the learned potential PET-MAD, 64 runs (164 atoms): 2,117 to 5,622 s each on 4 vCPUs (AMD EPYC, Intel Xeon).", "r²SCAN relaxation, 128 runs (164 atoms): 115 to 777 s each on 16 vCPUs (AMD EPYC, Intel Xeon).", "HSE06 single point, 4 runs (164 atoms): 643 to 810 s each on 16 vCPUs (AMD EPYC)."]}